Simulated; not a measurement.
{"formula": "La8Sb4Te3", "space_group": "C2/m", "property": "relaxed structure and formation energy", "method": {"name": "r²SCAN+rVV10", "program": "dft"}, "notes": ["A learned potential took the relaxation's first steps, and DFT finished it. No distortion of lower symmetry was looked for, except any that an order of spins or orbitals brings, so the crystal may be unstable against one.", "The values with spin–orbit coupling rest on a further run, with no atom moved. All the others leave it out.", "The hull is built from a list of measured and predicted phases of these elements, in the same method. Most of those were relaxed by a learned potential and then loosely by DFT, which in a few left the potential's cell as it was.", "The states at the Fermi level are averaged over about 0.1 eV.", "A label such as La1 counts that element's sites, in the structure's order.", "The formation energy is relative to double hcp La, rhombohedral Sb and trigonal Te.", "Our list of phases has no other structure of this formula, so none was compared."], "values": {"formation_energy_eV_per_atom": -1.524, "energy_above_hull_meV_per_atom": 75, "cohesive_energy_eV_per_atom": 5.03, "band_gap_eV": 0.0, "states_at_fermi_level_per_eV_per_atom": 0.54, "unenhanced_sommerfeld_coefficient_mJ_per_K2_per_mol_of_atoms": 1.28, "density_g_per_cm3": 6.11, "volume_Å3_per_atom": 35.92, "magnetic_order": "none", "formation_energy_with_spin_orbit_eV_per_atom": -1.524, "band_gap_with_spin_orbit_eV": 0.0, "states_at_fermi_level_with_spin_orbit_per_eV_per_atom": 0.54, "dimensions_of_bonding": 3, "is_polar": false, "nearest_neighbours_Å": {"La–Sb": 3.19, "La–Te": 3.22}, "neighbours": {"La1": "3 Sb (1 at 3.21 and 2 at 3.22 Å) and 2 Te at 3.23 Å", "La2": "3 Sb (1 at 3.20 and 2 at 3.23 Å) and 3 Te (2 at 3.22 and 1 at 3.26 Å)", "La3": "2 Sb at 3.19 Å and 3 Te (2 at 3.23 and 1 at 3.26 Å)", "La4": "4 Sb (1 at 3.21 and 3 at 3.23 Å) and 1 Te at 3.26 Å", "Sb1 and Sb2": "6 La at 3.19 to 3.23 Å [octahedron]", "Sb3": "6 La (2 at 3.22 and 4 at 3.23 Å) [octahedron]", "Te1": "6 La at 3.26 Å [TeLa₆ octahedron]", "Te2": "6 La (2 at 3.22 and 4 at 3.23 Å) [TeLa₆ octahedron]"}, "lowest_mixture_of_other_formulas": [{"formula": "La2SbTe", "space_group": "R-3m", "share_of_atoms": 0.8, "formation_energy_eV_per_atom": -1.725, "structure_is_by_analogy": true}, {"formula": "La2Sb", "space_group": "I4/mmm", "share_of_atoms": 0.2, "formation_energy_eV_per_atom": -1.091, "structure_is_from": "the Materials Project"}], "energy_above_that_mixture_meV_per_atom": 75}, "structure": {"cell": {"a": 12.899, "b": 12.918, "c": 9.121, "beta": 134.84}, "sites": [["La", "4g", 0, 0.2487, 0], ["La", "4h", 0, 0.2527, 0.5], ["La", "4i", 0.2492, 0, 0.4936], ["La", "4i", 0.2528, 0, 0.0041], ["Sb", "2a", 0, 0, 0], ["Sb", "2d", 0, 0.5, 0.5], ["Sb", "4e", 0.25, 0.25, 0], ["Te", "2c", 0, 0, 0.5], ["Te", "4f", 0.25, 0.25, 0.5]], "relaxed_in": "r²SCAN+rVV10", "before_relaxation": {"source": "a calculated one from the Alexandria database", "space_group": "C2/m", "cell": {"a": 12.925, "b": 12.947, "c": 9.139, "beta": 134.84}, "sites": [["La", "4g", 0, 0.2486, 0], ["La", "4h", 0, 0.2524, 0.5], ["La", "4i", 0.2493, 0, 0.4941], ["La", "4i", 0.2529, 0, 0.004], ["Sb", "2a", 0, 0, 0], ["Sb", "2d", 0, 0.5, 0.5], ["Sb", "4e", 0.25, 0.25, 0], ["Te", "2c", 0, 0, 0.5], ["Te", "4f", 0.25, 0.25, 0.5]]}}, "notes_on_the_results": {"notes": ["Through its 2 Te, La1 shares corners with 10 La (La–Te–La 89 to 180°). Through their 3 Te, La2 and La3 each share edges with 2 La, and corners with 11 La (La–Te–La 89 to 180°). Through its 1 Te, La4 shares corners with 5 La (La–Te–La 90 to 180°). That count leaves out Sb.", "No lower state came from starting with parallel or opposed spins."], "on_the_method": {"known_error": "On compounds with a large volume per atom in our tests, it missed measured formation enthalpies by 0.06 eV per atom and volumes by 1.7% on average. Its competing phases and elements may have used any of our builds. Put on one zero, their energies agreed within 0.13 meV per atom in nine of ten, but about one magnetic run in fifty ended in another state."}}, "run_times": {"relaxation_and_ground_state": ["The learned potential PET-MAD, first guess at the structure, which DFT may not use (15 atoms): 12 s on 4 vCPUs (AMD EPYC).", "r²SCAN+rVV10 single point (15 atoms, 16 k-points, spin-polarised): 40 s on 4 vCPUs (AMD EPYC).", "r²SCAN+rVV10 single point, 10 runs (light settings): from 12 s (15 atoms, 4×4×4 k-mesh) to 86 s (15 atoms, 4×4×4 k-mesh, spin-polarised) on 16 vCPUs, summing to 4.6 min.", "r²SCAN+rVV10 relaxation, 2 runs (15 atoms): 23 s (4×4×4 k-mesh, 5 steps) and 38 s (192 k-points, 4 steps) on 16 vCPUs (AMD EPYC).", "r²SCAN+rVV10 single point with band energies (15 atoms, 96 k-points, bands at 129 k-points): 46 s on 16 vCPUs (AMD EPYC).", "r²SCAN+rVV10 single point with density of states (15 atoms, 48 k-points, 384-point k-mesh for the density of states): 28 s on 16 vCPUs (AMD EPYC).", "r²SCAN+rVV10+SOC single point with density of states (15 atoms, 48 k-points, 384-point k-mesh for the density of states): 2.4 min on 16 vCPUs (AMD EPYC).", "Together these used 2.5 vCPU-hours."]}}